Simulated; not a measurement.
{"formula": "RbSrBrCl2", "space_group": "P4/mbm", "property": "orbital make-up of the electronic states", "method": {"name": "r²SCAN+rVV10, with Löwdin's projections of the states", "program": "our DFT code", "known_error": "In our tests on 61 crystals, our DFT code and VASP agreed within 0.05 eV on a centre and 1 point on a share nine times in ten, but another choice of orbitals often changes a share by 10 to 60% of itself, and typically moves a centre by 0.1 eV, or by 0.3 for an early metal's d and 0.7 for a metal's p."}, "notes": ["Our DFT code projects the states on free atoms' orbitals, made orthogonal by Löwdin's method, and our own script averages over energy, so counts and shares are approximate.", "A shell's centre is the mean energy of the middle 80% of its filled states, over all its element's atoms, and its marks are the means around their 10% and 90% points. Its count includes its share of the bonds, so a formally empty shell has one too.", "Energies are from the valence-band top, and states are counted down to −17 eV. A shell may have gaps between its marks, so its centre is a mean and needn't be a level. Weight in a distant band can pull a mark far out, and the centre too.", "The shares of the highest filled and the lowest empty state are means over any states that are degenerate with them. Those within 0.3 eV can differ, since a flatter band nearby can outweigh that state.", "The empty d shell of Sr is projected on for the shares, and not for the counts.", "The d shell of Sr is wide enough to take in part of the neighbours' states, so its weight in the filled states can be too high.", "These states are calculated without spin–orbit coupling, which would split Br 4p and Rb 4p.", "The remaining notes are on the crystal's structure and ground state.", "The gap of a halide in r²SCAN+rVV10 is typically 25 to 35% too narrow, by our tests."], "caution": "Some of these results are doubtful; see the notes after them.", "structure": {"cell": {"a": 7.603, "c": 5.977}, "sites": [["Rb", "2c", 0, 0.5, 0.5], ["Sr", "2a", 0, 0, 0], ["Br", "2b", 0, 0, 0.5], ["Cl", "4g", 0.1663, 0.6663, 0]], "relaxed_in": "r²SCAN+rVV10", "starting_structure": "a calculated one, made by putting other elements into a structure from the Materials Project or the Crystallography Open Database and relaxing it with the learned potential PET-OMat"}, "values": {"filled_shells": {"Rb 4p": {"electrons_per_atom": 6.0, "centre_eV": -8.81, "lower_mark_eV": -8.9, "upper_mark_eV": -8.7}, "Br 4p": {"electrons_per_atom": 5.8, "centre_eV": -0.71, "lower_mark_eV": -1.4, "upper_mark_eV": -0.2}, "Cl 3p": {"electrons_per_atom": 5.8, "centre_eV": -0.85, "lower_mark_eV": -1.6, "upper_mark_eV": -0.1}}, "shares_within_0.3_eV_of_the_valence_band_top_percent": {"Cl 3p": 72, "Br 4p": 25, "Sr 4d": 2, "the rest": 1}, "shares_within_0.3_eV_of_the_conduction_band_bottom_percent": {"Cl 3p": 1, "Sr 4d": 1, "Br 4p": 1, "the rest": 97}, "shares_of_the_highest_filled_state_percent": {"Cl 3p": 95, "Br 4p": 4, "the rest": 1}, "shares_of_the_lowest_empty_state_percent": {"Sr 4d": 1, "the rest": 99}}, "ground_state": {"method": "r²SCAN+rVV10", "program": "our DFT code", "energy_above_hull_meV_per_atom": 55, "magnetic_order": "none"}, "notes_on_the_results": {"notes": ["The highest energy at which Rb 4p holds most of the states is −8.73 eV, and the next band begins 6.75 eV above that.", "The rest of the states lies in shells that aren't named, such as most elements' outer s, or in no orbital, as between the atoms. At the conduction-band bottom it is so large that the named shells are a poor description. Most metals' empty p shells aren't projected on, so their neighbours' counts and shares take in part of that weight."]}, "run_times": {"this_property": ["Our DFT code, r²SCAN+rVV10 single point with density of states, 2 runs (10 atoms, 80 k-points, 640-point k-mesh for the density of states): 19 to 24 s each on 16 vCPUs (Intel Xeon).", "Of these, the runs added for the analysis of the shells (methods run: r²SCAN+rVV10) used 6.4 vCPU-minutes.", "Of these, the runs added for the analysis of the band edges (methods run: r²SCAN+rVV10) used 5.1 vCPU-minutes.", "A calculation may also rest on runs that weren't added for it."]}}